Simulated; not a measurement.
{"title": "Infrared bands before and after a step. Cl* + H* → HCl(g), at neighbouring atoms of two dimers in one row (Si–Cl and Ge–H) on Si(001)-2×1", "sort": "recombinative desorption", "process": "epitaxy on Si from the vapour, or its doping, pretreatment or contamination", "equation": "Cl* + H* → HCl(g)", "surface": "Si(001)-2×1: rows of dimers, eight to a cell. It is clean but for the reacting site. The site is neighbouring atoms of two dimers in one row (Si and Ge), of which the first bears Cl and the second H. In the equation, * marks a group on the surface.", "series": [{"series": "recombinative desorption, as the reaction changes (crystal: Si; face: (001)-2×1; cover of the other sites: none; site: neighbouring atoms of two dimers in one row; site's atoms: Si and Ge)", "what_changes": "the reaction", "here": "Cl* + H* → HCl(g), at neighbouring atoms of two dimers in one row (Si–Cl and Ge–H)"}, {"series": "recombinative desorption, as the site's atoms change (reaction: Cl* + H* → HCl(g); crystal: Si; face: (001)-2×1; cover of the other sites: none; site: neighbouring atoms of two dimers in one row)", "what_changes": "the site's atoms", "here": "at neighbouring atoms of two dimers in one row (Si–Cl and Ge–H)"}, {"series": "recombinative desorption, as the site changes (reaction: Cl* + H* → HCl(g); crystal: Si; face: (001)-2×1; cover of the other sites: none; site's atoms: Si and Ge)", "what_changes": "the site", "here": "at neighbouring atoms of two dimers in one row (Si–Cl and Ge–H)"}, {"series": "recombinative desorption, as the crystal changes (reaction: Cl* + H* → HCl(g); face: (001)-2×1; cover of the other sites: none; strain: that of growth on Si; at neighbouring atoms of two dimers in one row (Si–Cl and Ge–H))", "what_changes": "the crystal", "here": "Si"}, {"series": "recombinative desorption, as the cover of the other sites changes (reaction: Cl* + H* → HCl(g); crystal: Si; face: (001)-2×1; at neighbouring atoms of two dimers in one row (Si–Cl and Ge–H))", "what_changes": "the cover of the other sites", "here": "none"}], "method": {"structures": "The slab has 7 atomic layers, and was built at the bulk's r²SCAN+rVV10 lattice constants. Its lowest two layers are held, as is the underside's ending of H. The top's reconstruction and cover were chosen, and weren't tested against others. A learned potential (or in a few steps a rule) proposed the step's product, and r²SCAN+rVV10 in our DFT code relaxed it and the surface before the step. Lower forms may exist. The periodic cell is 15.37 by 15.37 Å at 90°, with about 10 Å of vacuum along z. For this record each method relaxed all but the 64 held atoms again, in that same cell, by our quasi-Newton optimiser on VASP's forces, to 0.015 eV/Å unless a doubt says otherwise.", "dft": "Plane-wave PAW DFT in VASP 6.6.1, with a cutoff of 520 eV, the single k-point (0.25, 0.25), Gaussian smearing of 0.02 eV, a dipole correction, and no spin unless a note says so. A value is r²SCAN+rVV10's unless it names another method.", "vibrations": "Each method's force constants are from central differences of its forces, at ±0.03 Å, or ±0.015 Å for an H on C, N, O, F or another H. Only the atoms whose positions are listed move: the added and the reacting groups, some other groups whose bond to H the step stretches, shortens or turns, and some of the atoms that hold them. The others are held in place, and atoms that a translation of the slab relates share their constants.", "bands": "A band gathers nearby modes with one assignment, and gives their summed intensity and their mean wavenumber, weighted by the intensities of r²SCAN+rVV10's modes. Another method's modes, and those with every moving H replaced by D, are matched by overlap, and left out where that is poor. Modes under 300 cm⁻¹ aren't given, nor the slab's own, nor most that are dark because like groups move out of phase. A band's coupling is the kinetic energy that the held neighbours would have as free masses, as a share of its own. It's stated from 4%, where the band is less sure, and the band is left out from 8%, or from 30% for a ligand's own motion. Some that are given still lie among the slab's own phonons, and would mix with them.", "assignments": "Our code makes the assignments, by each bond's share of the potential energy and the bends' kinetic energies. Shares are rough for bends, and for bonds in a ring or a bridge, so a name with a share under half is unsure too. “On” lists a group's bonded neighbours, and a dash says nothing of a bond's order. A force constant is the Cartesian one between the bond's two atoms, along the bond, and not a valence one.", "intensities": "An intensity is the usual double-harmonic one, per mole of cells, for only the named directions of the field. The normal one is from the slope of the whole cell's dipole, so it includes the slab's screening, and is that for a field in the vacuum. That slope is found from the forces in fields of ±0.1 V/Å. No in-plane one is given for a structure with spin, a gap under 0.5 eV or Born charges that failed our checks, where a band that looks weak may be strong for a field along the surface.", "anharmonicity": "“With anharmonicity” is an estimate for stretches of H, which takes each bond as a Morse oscillator whose exponent is from DFT's forces at ±0.06 Å, with one exponent for all of a carbon's H. It's rough for hydrogen-bonded groups."}, "known_errors": ["Against 31 measured bands of groups on semiconductors, r²SCAN+rVV10's wavenumbers (with anharmonicity for stretches of H, and otherwise harmonic) are a median 0.6% off, or 12 cm⁻¹, with 12 too high. 30 are within 6%, and the worst is 7% off. Of 23 differences of 20 cm⁻¹ or more between like bands, 23 have the right sign, and their median error is 30%. That passed our marks, which were a median of 2.5%, nine in ten within 6%, four signs in five, and differences to 50%.", "Intensities weren't checked on surfaces. In 21 measured bands of 8 small gases, r²SCAN+rVV10's are a median 18% off, and lie between 0.7 and 1.6 times the measured ones, which are themselves unsure by 10 to 20%.", "On 10 structures, letting one more shell of atoms move moved the bands above 1200 cm⁻¹ by a median of under 0.1% (at most 0.9%), and moved or split the lower ones by a median 0.7% (at most 7.4%). The former's intensities of over 10 km/mol changed by a median of under 1% (at most 87%).", "On 10 structures, a cutoff of 800 eV with finer grids (or on a metal a finer k-mesh and semicore shells) moved the bands above 1200 cm⁻¹ by a median 0.4% (at most 0.9%), and moved or split the lower ones by a median 0.2% (at most 2.1%). The former's intensities of over 10 km/mol changed by a median 3% (at most 25%).", "Wavenumbers are unscaled, and are for this one structure at rest, with its periodic images moving in phase. Overtones, Fermi resonances, line widths, temperature, other conformers and sites, and coupling to groups that are held are all left out."], "before_the_step": {"moving_atoms": "GeSiHCl", "modes_given": "4 of 12", "bands": [{"assignment": "Ge–H stretch of GeH on three Si", "at": "Ge15", "modes": 1, "harmonic_per_cm": {"r²SCAN+rVV10": 2095, "rev-vdW-DF2": 2002, "PBEsol": 2034}, "with_anharmonicity_per_cm": 2016, "harmonic_with_D_per_cm": 1491, "normal_intensity_km_per_mol": {"r²SCAN+rVV10": 18, "rev-vdW-DF2": 18, "PBEsol": 13}, "bond_Å": {"r²SCAN+rVV10": 1.534, "rev-vdW-DF2": 1.549, "PBEsol": 1.541}, "force_constant_eV_per_Å2": 15.5}, {"assignment": "bend of GeH on three Si", "at": "Ge15", "modes": 2, "harmonic_per_cm": {"r²SCAN+rVV10": 567, "rev-vdW-DF2": 538, "PBEsol": 525}, "harmonic_with_D_per_cm": 404, "normal_intensity_km_per_mol": {"r²SCAN+rVV10": 0.1, "rev-vdW-DF2": 0.1, "PBEsol": 0.1}}, {"assignment": "Si–Cl stretch of Cl on Si", "at": "Cl146", "modes": 1, "harmonic_per_cm": {"r²SCAN+rVV10": 525, "rev-vdW-DF2": 497, "PBEsol": 500}, "harmonic_with_D_per_cm": 525, "normal_intensity_km_per_mol": {"r²SCAN+rVV10": 26, "rev-vdW-DF2": 24, "PBEsol": 24}, "bond_Å": {"r²SCAN+rVV10": 2.076, "rev-vdW-DF2": 2.099, "PBEsol": 2.093}, "force_constant_eV_per_Å2": 13.5}], "agreement": "rev-vdW-DF2's wavenumbers lie a mean 5.0% below r²SCAN+rVV10's, and it agrees on the order of 1 of 1 pair of bands 20 to 200 cm⁻¹ apart. PBEsol's wavenumbers lie a mean 5.0% below r²SCAN+rVV10's, and it agrees on the order of 1 of 1 pair of bands 20 to 200 cm⁻¹ apart.", "positions_Å": "Si11 8.37 7.66 13.69; Ge15 8.42 11.52 13.78; H145 7.86 11.55 15.21; Cl146 7.62 7.70 15.63"}, "difference_spectrum": {"about": "r²SCAN+rVV10's harmonic spectrum of the moving groups alone, after the step less before, for a field along the normal, with Gaussian lines 20 cm⁻¹ wide at half height. These are its largest peaks above 950 cm⁻¹ that come from the bands given, each as the km/mol of one line of the same height. A band that only shifts makes a loss beside a gain, though one of the two can be too low or too weak to be listed. Gases aren't included. Nor are any groups that were held, whose intensities can change by as much or more, as an adsorbate screens or turns them.", "peaks": [{"per_cm": 2095, "loss": 18, "mostly": "Ge–H stretch of GeH on three Si"}]}, "notes": ["The runs before the step had spin. They started from the moments of our DFT code's search for the lowest electronic state, and r²SCAN+rVV10's held the total moment at 0 μB. No other state was tried in VASP.", "No bands were calculated after the step, where the reacting site has only bare atoms.", "Each run's warm-up is at the atoms' fixed density, where VASP warns that the stress and forces aren't correct. Those forces aren't used."], "run_times": ["r²SCAN+rVV10 relaxation in VASP, after a rough warm-up in PBEsol (146 atoms): 2,121 s on 32 vCPUs (AMD EPYC).", "r²SCAN+rVV10 force constants and dipole derivatives by finite differences in VASP, after a rough warm-up in PBEsol (146 atoms): 19,293 s on 32 vCPUs (AMD EPYC).", "r²SCAN+rVV10 forces in two fields along the normal in VASP, after a rough warm-up in PBEsol (146 atoms): 3,345 s on 32 vCPUs (AMD EPYC).", "rev-vdW-DF2 relaxation in VASP, after a rough warm-up in PBEsol (146 atoms): 2,294 s on 32 vCPUs (AMD EPYC).", "rev-vdW-DF2 force constants and dipole derivatives by finite differences in VASP, after a rough warm-up in PBEsol (146 atoms): 8,997 s on 32 vCPUs (AMD EPYC).", "rev-vdW-DF2 forces in two fields along the normal in VASP, after a rough warm-up in PBEsol (146 atoms): 1,418 s on 32 vCPUs (AMD EPYC).", "PBEsol relaxation in VASP, after a rough warm-up in PBEsol (146 atoms): 3,857 s on 32 vCPUs (AMD EPYC).", "PBEsol force constants and dipole derivatives by finite differences in VASP, after a rough warm-up in PBEsol (146 atoms): 3,491 s on 32 vCPUs (AMD EPYC).", "PBEsol forces in two fields along the normal in VASP, after a rough warm-up in PBEsol (146 atoms): 1,075 s on 32 vCPUs (AMD EPYC)."]}